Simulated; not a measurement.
{"formula": "KLiNp2Br8", "space_group": "P-1", "property": "magnetic ground state among collinear orders", "method": {"name": "r²SCAN+rVV10", "program": "dft", "known_error": "On compounds of Ce, Yb and the actinides in our tests, it told rightly whether a magnet has a net moment or is an antiferromagnet in 29 of 41, and gave moments to 30 of 43 that have no magnetic order."}, "notes": ["The moments are spins alone, and a site's is that within a sphere whose radius is about 0.4 of its atom's shortest bond.", "The values with spin–orbit coupling rest on a further run, with no atom moved and the spins started along c. All the others leave it out. A small change in an actinide's spin doesn't show that the coupling matters little.", "A partly filled 5f shell has several states in r²SCAN, and a calculation can end in one that is up to 0.1 eV per atom above the lowest, with another gap and another ranking of the magnetic orders.", "The moments on neptunium are the spins alone, without the orbital moment, which opposes the spin and is usually as large or larger. The real moments on neptunium, and their order, may be quite different, or they may vanish.", "r²SCAN puts the filled 5f levels of neptunium too high and the empty ones too low, so the real gap may be much wider than r²SCAN's, as it was by 1.5 to 2 eV in our tests of three dioxides.", "With spin–orbit coupling a gap in r²SCAN+rVV10 is usually too narrow, so it needn't be nearer the real one than the gap without."], "caution": "Some of these results are doubtful; see the notes after them.", "structure": {"cell": {"a": 6.629, "b": 6.952, "c": 8.855, "alpha": 90.44, "beta": 91.1, "gamma": 93.57}, "sites": [["K", "1a", 0, 0, 0], ["Li", "1b", 0, 0, 0.5], ["Np", "2i", 0.4997, 0.4993, 0.2587], ["Br", "2i", 0.2423, 0.1588, 0.288], ["Br", "2i", 0.2489, 0.1542, 0.722], ["Br", "2i", 0.2563, 0.6548, 0.4977], ["Br", "2i", 0.2675, 0.6332, 0.9974]], "relaxed_in": "r²SCAN+rVV10", "starting_structure": "a calculated one from the Alexandria database"}, "values": {"magnetic_order": "ferromagnetic", "kind_of_order_is_decided_in_this_method": false, "net_moment_μB_per_formula_unit": 8.0, "magnetisation_T": 0.23, "site_moments_μB": {"Np": 3.74}, "with_spin_orbit": {"sizes_of_spin_moments_μB": {"Np": 3.61}, "net_spin_moment_μB_per_formula_unit": 7.76}, "without_it_on_the_same_k_points": {"sizes_of_spin_moments_μB": {"Np": 3.74}, "net_spin_moment_μB_per_formula_unit": 8.0}, "list_of_orders": [{"order": "parallel spins", "energy_meV_per_magnetic_atom": 0}, {"order": "spins opposed in none of the Np–Np pairs at 4.27 Å, none at 4.58 Å, all at 6.63 Å and all at 6.95 Å", "energy_meV_per_magnetic_atom": 0.1}, {"order": "spins opposed in none of the Np–Np pairs at 4.27 Å, none at 4.58 Å, all at 6.63 Å and none at 6.95 Å", "energy_meV_per_magnetic_atom": 0.1}, {"order": "spins opposed in none of the Np–Np pairs at 4.27 Å, none at 4.58 Å, none at 6.63 Å and all at 6.95 Å", "energy_meV_per_magnetic_atom": 0.1}, {"order": "spins opposed in all of the Np–Np pairs at 4.27 Å, none at 4.58 Å, none at 6.63 Å and none at 6.95 Å", "energy_meV_per_magnetic_atom": 1.1}]}, "ground_state": {"method": "r²SCAN+rVV10", "program": "dft", "energy_above_hull_meV_per_atom": 96}, "notes_on_the_results": {"notes": ["By their coarse meshes of k-points, the list's energies can be several meV off.", "The magnetic order is undecided, since the lowest states are too close to rank with confidence. One of them has opposed spins and no net moment, and the values are for another.", "This is the lowest state found from 16 collinear starts. The list's distances and energies, per Np, are from rougher runs with fewer k-points, on the structure relaxed from parallel spins. With the full k-points, and relaxed only where that promised a gain, the best other state lies 0.1 meV per Np higher. The gap depends on the order: in r²SCAN+rVV10 and on the same k-points, another state, with opposed spins and no net moment, has a gap that is 0.06 eV wider. In the rougher runs, an opposed order at +1.7 meV per Np has a gap in r²SCAN+rVV10 that is 0.18 eV wider than parallel spins'. The list leaves out further states, from +0.7 up."]}}